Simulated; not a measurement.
{"formula": "CuC10N2H6I4Cl2", "space_group": "P-1", "property": "effective masses", "method": {"name": "r²SCAN+rVV10 without spin–orbit coupling or phonons, as the bare bands' conductivity masses, averaged over each edge's carriers at 300 K", "program": "The DFT code and BoltzTraP2 26.3.1"}, "notes": ["A carrier's mass is the harmonic mean over directions.", "The distance to the next band is the least at one k-point, among the states within 0.1 eV of the edge.", "A density-of-states mass is that of one band with both spins which would hold as many carriers.", "The moments are held in their order, which a real crystal may have lost at 300 K. Another order, even of nearly the same energy, can halve or double a heavy mass.", "Coordinates of k are in the reciprocal axes of the conventional cell.", "The remaining notes are on the crystal's structure and ground state.", "Without a U, the gap in r²SCAN+rVV10 of a compound with moments on an open d shell can be several times too narrow.", "r²SCAN+rVV10 can choose the wrong magnetic order, or give one to a crystal that really has none."], "caution": "Some of these results are doubtful; see the notes after them.", "values": {"electron_mass_mₑ": 8.3, "electron_masses_by_direction_mₑ": {"at 15° from the normal to the bc plane": 4.5, "at 14° from [011]": 10, "at 7° from [01−1]": 23}, "electron_density_of_states_mass_mₑ": 4.5, "effective_density_of_conduction_states_at_300_K_per_cm3": 2.4e+20, "conduction_bottom_at": "zone-boundary point k = (0, 0.5, 0)", "distance_to_the_next_conduction_band_of_its_spin_eV": 1.57, "distance_to_the_conduction_bottom_of_the_other_spin_eV": 1.64, "hole_mass_mₑ": 8.3, "hole_masses_by_direction_mₑ": {"at 15° from the normal to the bc plane": 3.8, "at 7° from [111]": 14, "at 11° from [01−1]": 31}, "hole_density_of_states_mass_mₑ": 7.0, "effective_density_of_valence_states_at_300_K_per_cm3": 4.7e+20, "valence_top_at": "near k = (0.47, −0.06, 0.25)", "distance_to_the_next_valence_band_of_its_spin_eV": 0.1, "distance_to_the_valence_top_of_the_other_spin_eV": 0.13}, "structure": {"cell": {"a": 6.587, "b": 8.393, "c": 8.775, "alpha": 70.28, "beta": 72.81, "gamma": 88.94}, "sites": [["Cu", "1a", 0, 0, 0], ["C", "2i", 0.065, 0.3949, 0.1807], ["C", "2i", 0.1015, 0.2761, 0.0999], ["C", "2i", 0.1382, 0.6056, 0.7125], ["C", "2i", 0.2513, 0.8346, 0.7817], ["C", "2i", 0.2983, 0.7231, 0.693], ["N", "2i", 0.0539, 0.8345, 0.8825], ["H", "2i", 0.1687, 0.5148, 0.647], ["H", "2i", 0.1923, 0.4858, 0.1621], ["H", "2i", 0.3708, 0.9269, 0.7727], ["I", "2i", 0.407, 0.257, 0.9483], ["I", "2i", 0.3918, 0.2589, 0.4691], ["Cl", "2i", 0.0849, 0.811, 0.2268]], "relaxed_in": "r²SCAN+rVV10", "starting_structure": "a measured one from the Crystallography Open Database"}, "ground_state": {"method": "r²SCAN+rVV10", "program": "dft", "energy_above_hull_meV_per_atom": 318, "magnetic_order": "ferromagnetic", "kind_of_order_is_decided_in_this_method": false}, "notes_on_the_results": {"notes": ["HSE06 puts the conduction bottom near k = (0.08, 0.42, 0.15), so the electrons' masses may differ from these.", "HSE06 puts the valence top at zone-boundary point k = (0, 0, 0.5), so the holes' masses may differ from these.", "The gap of these bands, 1.32 eV, is well under HSE06's, 2.70, but HSE06 can overstate the gaps of such compounds, so either may be the nearer.", "The remaining notes are on the crystal's structure and ground state.", "The magnetic order is undecided, since the lowest states are too close to rank with confidence.", "The gap depends on the order: in r²SCAN+rVV10 and on the same k-points, another state, with opposed spins and no net moment, has a gap that is 0.08 eV wider."], "on_the_method": {"known_error": "We have no test on magnets or on crystals of molecules or on bands as narrow as its electrons' and holes', whose masses depend strongly on the functional, and whose real carriers often hop as small polarons."}}, "run_times": {"this_property": ["r²SCAN+rVV10 single point with band energies, 6 runs (25 atoms, 96 k-points, spin-polarised): from 28 s (bands at 14 k-points) to 66 s (bands at 320 k-points) on 16 vCPUs (AMD EPYC), summing to 5.0 min.", "BoltzTraP2, band interpolation and Boltzmann transport (25 atoms, 6 bands, 345 irreducible k-points): 7 s on 4 vCPUs (AMD EPYC).", "Together these used 80 vCPU-minutes."]}}